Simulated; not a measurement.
{"film": "amorphous In–Ga–Zn oxide (In:Ga:Zn = 1:1:2)", "defect": "one added H", "method": "Plane-wave PAW DFT in VASP 6.6.1, with the potentials In_d, Ga_d_GW, Zn, O and H, at 450 eV, in a periodic amorphous cell of about 72 metal atoms, made self-consistent at the one k-point (¼, ¼, ¼). Each run begins with a rough one in PBEsol, which in a charged cell gives a BRMIX warning, as it starts from neutral atoms. Every run is a single point at a structure that r²SCAN relaxed in our DFT code, in a cell that a learned potential had quenched. A defect's structure is a minimum from a search about one site. It needn't be the lowest there, nor its charge the stable one. The cell has one defect for about 100 O, and a uniform background cancels any charge. Its O are matched to the perfect film's by the least movement, which also names any vacant site, and a distance from the defect is from the nearest of that site and its H. r²SCAN and LAK are meta-GGAs, and HSE06 is a screened hybrid. A shift is a core electron's binding energy, as XPS sees it, less its element's mean in the perfect cell. An initial-state shift has no hole, and is that of the depth of r²SCAN's 1s level, for the metals too. A shift with the hole comes from the cost in total energy of taking an electron from one atom's O 1s, In 3d, Ga 2p or Zn 2p shell and out of the cell, while the valence electrons relax, without spin, and the atoms and the other core electrons are held. That cost less the 1s level's depth is set against its mean over eight O, or two atoms of that metal, drawn at random from the perfect cell, and the difference is added to the initial-state shift. A defect's cell is aligned with the perfect one on the levels of the half of the atoms that lie furthest from the defect. The atoms described are any hydroxyl's O, the nearest metal to any H on metal and, where electrons are trapped, the nearby metal or pair of metals whose spheres gain most s electrons in r²SCAN. Beside an H, those must also match the metals that hold the electrons in our DFT code. If that leaves no O or no metal, the most changed one is added, which is that within 4 Å whose 1s level the defect moves most, up or down. In, Ga and Zn count as bonded to O within 2.65, 2.35 and 2.5 Å, and to H within 2.45, 2.2 and 2.25, and H to O within 1.3.", "film's_making": "The film is modelled by 8 cubic, periodic and stoichiometric cells of 162 atoms, with no surface and no hydrogen of their own. A learned potential cooled each from a melt, at 30 K/ps from 1,900 to 700 K, at no pressure. Most compositions were cooled more slowly, but those like this one then tend to crystallise. r²SCAN relaxed the cells to zero pressure, though a cube keeps a shear stress of about 1 GPa, and aged them: it put a vacancy (neutral, and +2) or a proton at each O, or a hydride beside each metal atom, relaxed, undid that and relaxed again, and kept any form that was over 0.04 eV lower with no O–O or metal–metal bond. A wider search can still find lower ones. A sputtered or ALD film isn't made so, and its structure may differ.", "known_errors": "An initial-state shift can have the wrong sign beside a defect: in our first 450 or so defects, r²SCAN's hole added 0.4 to 1.0 eV at a hydroxyl, and took 0.3 to 1.0 eV from a metal with trapped electrons, 0.2 ± 0.1 from a hydride's metal and 0.1 ± 0.2 from an O beside a vacancy. Beside a charged defect that was alone, with no free carriers, the shifts would be roughly 0.2 eV higher for each positive charge and lower for each negative one, which can be 100% of them, and that isn't added. The few drawn atoms leave the zero of the shifts with a hole unsure by about 0.04 eV, or 8% of a shift of 0.5 eV. In five defects' cells, a cutoff of 600 eV or four k-points moved r²SCAN's shifts by at most 0.01 eV, or 2% of their mean size. Between gases, such shifts were within about 5% of those of PySCF with all electrons, though each metal had only two or three gases. No larger cell was tried, and no second code has repeated a film.", "lab_check": "Against hydroxyls' measured O 1s shifts in eight crystalline hydroxides and oxyhydroxides, r²SCAN's were 14% (0.16 eV) off on average, mostly too small, which passes our bar of 25%. LAK's and HSE06's were 12% off. In amorphous InGaZnO₄, ZnGa₂O₄ and ZnAl₂O₄, seven separations of O 1s from a metal's line, less the same in that metal's own oxide, were 92% (0.23 eV) off in r²SCAN, which misses that bar, though the sources themselves scatter by 0.1 to 0.3 eV. The shifts of metal–metal bonds in GaSe and InSe had the right sign and were 33% too small, but are too few for a test. No shift at a vacancy or a hydride was checked.", "series": "XPS shifts: added H atoms in amorphous In–Ga–Zn oxide (In:Ga:Zn = 1:1:2)", "cell": {"name": "cell 6, site 116, from a later search", "atoms_with_no_defect": "In18 Ga18 Zn36 O90", "side_Å": 12.8, "film's_density_g/cm³": 5.67}, "charge": "+1", "hydrogen_is": "a hydroxyl", "atoms_within_4_Å_of_the_defect_or_described_below,_by_their_numbers_in_this_cell,_xyz_in_Å": "H 162: 0.00 0.00 0.00; O 106: 0.21 -0.53 -0.82; O 155: -0.17 0.98 1.42; Zn 44: 1.76 0.42 1.67; Zn 56: -0.78 -2.34 -0.48; In 7: 1.97 0.75 -1.63; O 92: -1.19 -2.03 1.31; In 2: -1.20 -0.14 -2.41; In 13: -1.77 -0.20 2.04; O 81: 1.51 -1.50 1.89; O 77: 2.51 1.42 0.22; Zn 38: -0.42 2.81 1.15; O 113: 0.49 1.34 -2.93; O 154: -2.12 1.70 -1.97; O 123: -2.44 -1.80 -1.61; O 132: -3.40 -0.26 0.57; Ga 20: 0.14 -2.61 2.55; O 146: 2.87 -1.01 -2.41; O 76: 0.07 -1.27 -3.69", "about_this_form": ["The film doesn't go back once this defect is undone, so its changes include a lasting rearrangement."], "atoms": [{"line": "O 1s of atom 106", "is": "a hydroxyl's O", "neighbours_(and_how_many_O_each_metal_has)": "Zn at 2.09 Å (4 O), In at 2.16 Å (6 O), In at 2.32 Å (5 O); H at 0.995 Å", "from_the_defect_Å": 1.0, "in_the_perfect_film": "Zn at 1.98 Å (4 O), Zn at 2.07 Å (4 O), In at 2.14 Å (6 O), In at 2.24 Å (5 O)", "moved_from_there_Å": 0.22, "initial-state_shift_in_r²SCAN_eV": 0.57, "of_which_the_change_from_the_perfect_film_eV": 1.1, "shift_with_the_hole_eV": {"r²SCAN": 1.13, "LAK": 1.27, "HSE06": 1.15}}, {"line": "Zn 2p of atom 44", "is": "the most changed metal within 4 Å", "neighbours": "O at 1.92, 1.95, 2.02 and 2.17 Å; nearest metal Ga at 2.75 Å", "from_the_defect_Å": 2.46, "in_the_perfect_film": "O at 1.90, 1.94, 1.95 and 2.07 Å; nearest metal In at 2.89 Å", "moved_from_there_Å": 1.04, "initial-state_shift_in_r²SCAN_eV": -0.1, "of_which_the_change_from_the_perfect_film_eV": 0.61, "shift_with_the_hole_eV": {"r²SCAN": 0.0, "LAK": 0.0, "HSE06": 0.01}}], "other_atoms_within_4_Å": {"columns": "the atom (and its neighbours), its distance from the defect in Å, its initial-state shift in r²SCAN, and the change in that from the perfect film, in eV", "rows": ["O 155 (InZn2) 1.73 -0.10 0.55", "Zn 56 (4 O) 2.51 0.02 0.33", "In 7 (5 O) 2.66 0.04 0.28", "O 92 (InGaZn) 2.69 -0.70 0.00", "In 2 (6 O) 2.70 -0.04 0.15", "In 13 (5 O) 2.70 -0.24 0.29", "O 81 (Ga2Zn) 2.84 -0.60 -0.30", "O 77 (InZn2) 2.89 -0.41 0.15", "Zn 38 (4 O) 3.07 0.06 0.28", "O 113 (In2Zn2) 3.26 -0.25 0.06", "O 154 (In2Zn2) 3.36 -0.13 0.03", "O 123 (InGaZn2) 3.44 0.30 0.22", "O 132 (InGa2) 3.46 0.05 0.11", "Ga 20 (6 O) 3.65 -0.29 -0.06", "O 146 (In2Zn2) 3.88 0.30 0.11", "O 76 (InZn3) 3.90 -0.29 0.08"]}, "initial-state_shifts_in_r²SCAN_of_the_cell's_89_O_other_than_a_hydroxyl's": {"mean_change_from_the_perfect_film_of_the_10_within_4_Å_eV": 0.1, "greatest_eV": {"here": 1.37, "at_the_same_sites_in_the_perfect_film": 1.36}, "number_over_+0.8_eV": {"here": 3, "at_the_same_sites_in_the_perfect_film": 3}}, "rough_addition_to_the_shifts_beside_the_defect_if_it_were_alone,_with_no_background_or_free_carriers,_as_a_point_charge_in_the_film's_calculated_static_permittivity_eV": 0.23, "mean_seconds_for_one_hole_on_16_vCPUs,_with_the_last_two_starting_from_r²SCAN's_orbitals": {"the start in PBEsol": 260, "r²SCAN": 382, "LAK": 417, "HSE06": 2940}, "run_times": ["r²SCAN ground state, with core levels and field gradients, in VASP, 2 runs (162 to 163 atoms): 575 to 649 s each on 16 vCPUs (AMD EPYC).", "single points with a core hole in r²SCAN, then LAK, then HSE06, in VASP, 2 runs (163 atoms): 3,230 to 4,775 s each on 16 vCPUs (AMD EPYC, Intel Xeon).", "LAK ground state, with core levels and field gradients, in VASP (163 atoms): 978 s on 16 vCPUs (AMD EPYC).", "HSE06 ground state, with core levels and field gradients, in VASP (163 atoms): 3,031 s on 16 vCPUs (AMD EPYC)."]}